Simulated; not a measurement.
{"material": "amorphous Zr₀.₆Mg₀.₄O₁.₃₇N₀.₁₅ on InGaAs₂", "family": "amorphous insulators on silicon, germanium and other cubic channels", "design": {"channel": "InGaAs2", "host": "Zr", "guest": "Mg", "share": 0.4, "nitrogen": 0.1}, "what": "one periodic stack of amorphous Zr₀.₆Mg₀.₄O₁.₃₇N₀.₁₅ and InGaAs₂(001), with two interfaces", "formula": "Ga24In24Mg24Zr36As40N10O93", "method": "A stack is periodic, with two abrupt interfaces on InGaAs₂(001), and has no native oxide, interlayer, hydrogen or fixed charge. Both of the channel's faces end in Ga and In. The insulator has just enough extra anions to take the electrons of the faces' cut bonds. The channel is an unstrained, ordered cell of eight atoms, and not a random alloy. The insulator was melted and quenched between the faces by the learned potential PET-MAD, with every mass set to 25 u, under restraints that keep the channel whole, its back bonds free of anions, the anions apart and the film unpolarised. Then r²SCAN relaxed it for up to about eight steps at one k-point, with the channel's inner planes held, and lined up the two sides by the potentials at their atoms. The insulator's edges are medians over 6 cells of the glass alone, which PET-MAD quenched and r²SCAN relaxed. They are from PBE0 with 1/ε∞ of exact exchange, in one snapshot of PET-MAD's zero-point and 300 K vibrations. The channel's edges are HSE06's at r²SCAN's lattice, with the valence edge raised as spin–orbit coupling raises r²SCAN's. The code is our DFT code, but for the channel's lattice and spin–orbit shift and the glass's ε∞, which are VASP's.", "check_against_measurements": {"summary": "This method failed its check, against internal photoemission from one group on 12 channels and photoemission from seven groups on silicon. Between channels, a change in the insulator's conduction edge over the channel's valence edge was 0.68 eV off (root mean square), where 0.5 was allowed and predicting no change gives 0.70. A change of insulator was 0.69 eV off for electrons, against 0.64, and 0.87 for holes, against 0.92. Without silica, both were about twice as far off as predicting no change. Against internal photoemission, the conduction edges of insulators other than silica lay 0.5 eV too low on silicon, on average, and 0.5 eV too high on germanium. Barriers for holes were 0.7 eV too high on average, and Al₂O₃'s and HfO₂'s on silicon 0.9 to 2.3 eV too high. Nine of the alloy channels weren't compared, SiGe among them. The channel's gap, which the barrier for electrons subtracts, is unchecked, as are the density, the permittivity and the bonds.", "properties": {}}, "caveats": ["The potential feels no long-range field, and it sets where the ions near the interface end up, and so the interface's dipole. Melting eight pairs again in r²SCAN moved their mean barriers by up to 0.7 eV, and the standard errors leave that out.", "A stack has a gap if r²SCAN gives it over 0.3 eV at its one k-point. The others are averaged in, and the mean is unsound if they are the majority.", "By our own rule, a cell is partly crystallised if its cations' strongest Bragg peak is over half a perfect crystal's. Glassy ones have 0.15 to 0.4 of it, and some lie between.", "The hybrid's gaps of these glasses can miss those of real films by about 2 eV either way. Silica's is 9.9 eV against a measured 8.9 (Afanas'ev and Stesmans, 2000)."], "this_stack": {"electron_barrier_ev": 2.713, "hole_barrier_ev": 1.898, "r2scan_gap_at_one_k_point_ev": 1.36}, "mean_of_all_stacks": {"electron_barrier_ev": 2.414, "hole_barrier_ev": 2.2, "percent_with_a_gap": 100.0}, "partly_crystallised": false, "strongest_bragg_peak_of_the_cations": 0.289, "mean_atom_of_the_channel_faces": {"bonds_to_insulator_anions": 2.0, "bonds_to_insulator_cations": 0.125, "bonds_along_the_face": 0.0, "share_with_under_four_bonds": 0.062}, "largest_force_left_ev_angstrom": 0.114, "quench_ps": 13.8, "structure_from_learned_potential": {"lattice_angstrom": [[11.782, 0.0, 0.0], [0.0, 11.782, 0.0], [0.0, 0.0, 32.116]], "sites_fractional": [["Ga", 0.9683, 0.0129, 0.4608], ["In", 0.271, 0.2863, 0.468], ["Ga", 0.0001, 0.5042, 0.4417], ["In", 0.1986, 0.6967, 0.4656], ["Ga", 0.5158, 0.9837, 0.4635], ["In", 0.7846, 0.3036, 0.4559], ["Ga", 0.4832, 0.491, 0.4599], ["In", 0.7593, 0.7812, 0.4702], ["As", 0.1255, 0.366, 0.4098], ["As", 0.3903, 0.1273, 0.4229], ["As", 0.1106, 0.8792, 0.4236], ["As", 0.3694, 0.6248, 0.4162], ["As", 0.6176, 0.3893, 0.4126], ["As", 0.8817, 0.1432, 0.4103], ["As", 0.6201, 0.8676, 0.4132], ["As", 0.8755, 0.6481, 0.413], ["Ga", 0.0046, 0.2508, 0.3643], ["In", 0.2538, 0.0016, 0.3727], ["Ga", 0.002, 0.7601, 0.3686], ["In", 0.252, 0.5011, 0.3652], ["Ga", 0.5021, 0.2496, 0.37], ["In", 0.7493, 0.0015, 0.3675], ["Ga", 0.4958, 0.7482, 0.3685], ["In", 0.7541, 0.5099, 0.3664], ["As", 0.1151, 0.125, 0.321], ["As", 0.385, 0.375, 0.321], ["As", 0.1151, 0.625, 0.321], ["As", 0.385, 0.875, 0.321], ["As", 0.6151, 0.125, 0.321], ["As", 0.885, 0.375, 0.321], ["As", 0.6151, 0.625, 0.321], ["As", 0.885, 0.875, 0.321], ["Ga", 0.0, 0.0, 0.2751], ["In", 0.25, 0.25, 0.2751], ["Ga", 0.0, 0.5, 0.2751], ["In", 0.25, 0.75, 0.2751], ["Ga", 0.5, 0.0, 0.2751], ["In", 0.75, 0.25, 0.2751], ["Ga", 0.5, 0.5, 0.2751], ["In", 0.75, 0.75, 0.2751], ["As", 0.1151, 0.375, 0.2293], ["As", 0.385, 0.125, 0.2293], ["As", 0.1151, 0.875, 0.2293], ["As", 0.385, 0.625, 0.2293], ["As", 0.6151, 0.375, 0.2293], ["As", 0.885, 0.125, 0.2293], ["As", 0.6151, 0.875, 0.2293], ["As", 0.885, 0.625, 0.2293], ["Ga", 0.0, 0.25, 0.1834], ["In", 0.25, 0.0, 0.1834], ["Ga", 0.0, 0.75, 0.1834], ["In", 0.25, 0.5, 0.1834], ["Ga", 0.5, 0.25, 0.1834], ["In", 0.75, 0.0, 0.1834], ["Ga", 0.5, 0.75, 0.1834], ["In", 0.75, 0.5, 0.1834], ["As", 0.1151, 0.125, 0.1376], ["As", 0.385, 0.375, 0.1376], ["As", 0.1151, 0.625, 0.1376], ["As", 0.385, 0.875, 0.1376], ["As", 0.6151, 0.125, 0.1376], ["As", 0.885, 0.375, 0.1376], ["As", 0.6151, 0.625, 0.1376], ["As", 0.885, 0.875, 0.1376], ["Ga", 0.0027, 0.9968, 0.0919], ["In", 0.2451, 0.2552, 0.092], ["Ga", 0.0065, 0.4971, 0.0918], ["In", 0.2571, 0.7448, 0.0878], ["Ga", 0.5087, 0.9915, 0.0932], ["In", 0.7564, 0.2463, 0.0918], ["Ga", 0.503, 0.4988, 0.0921], ["In", 0.7611, 0.7436, 0.0904], ["As", 0.1304, 0.3885, 0.0415], ["As", 0.385, 0.1177, 0.0531], ["As", 0.1061, 0.868, 0.0454], ["As", 0.4116, 0.6251, 0.0422], ["As", 0.621, 0.3754, 0.0453], ["As", 0.8969, 0.1295, 0.0447], ["As", 0.645, 0.8885, 0.0423], ["As", 0.9139, 0.6325, 0.0443], ["Ga", 0.0145, 0.2573, 0.9992], ["In", 0.2598, 0.9845, 0.0078], ["Ga", 0.0527, 0.7224, 0.9838], ["In", 0.2765, 0.5127, 0.9929], ["Ga", 0.5129, 0.2236, 0.0103], ["In", 0.7522, 0.0387, 0.9918], ["Ga", 0.5148, 0.7869, 0.9986], ["In", 0.7632, 0.5131, 0.0076], ["O", 0.1336, 0.4312, 0.727], ["O", 0.5925, 0.7357, 0.8337], ["Zr", 0.6312, 0.7919, 0.6501], ["Mg", 0.1947, 0.932, 0.7499], ["Zr", 0.9498, 0.5035, 0.5352], ["Zr", 0.7714, 0.7261, 0.8328], ["O", 0.3546, 0.4635, 0.575], ["O", 0.8189, 0.0423, 0.7413], ["O", 0.2518, 0.7238, 0.5278], ["O", 0.7445, 0.842, 0.7866], ["Zr", 0.7541, 0.3292, 0.5777], ["Zr", 0.7944, 0.4794, 0.7555], ["O", 0.0338, 0.8135, 0.5911], ["Mg", 0.1176, 0.6876, 0.5653], ["O", 0.436, 0.8891, 0.4982], ["O", 0.5108, 0.9681, 0.7411], ["Zr", 0.1687, 0.5695, 0.9133], ["O", 0.595, 0.3943, 0.5607], ["O", 0.5315, 0.9366, 0.819], ["Zr", 0.0302, 0.0019, 0.9402], ["Mg", 0.6353, 0.096, 0.6215], ["O", 0.2563, 0.0631, 0.8274], ["N", 0.856, 0.063, 0.9361], ["Zr", 0.524, 0.3119, 0.7575], ["Mg", 0.2583, 0.0001, 0.8859], ["Mg", 0.7549, 0.5643, 0.6274], ["O", 0.732, 0.8484, 0.8836], ["O", 0.5134, 0.5789, 0.5047], ["Mg", 0.8294, 0.7712, 0.9261], ["N", 0.8775, 0.0335, 0.8221], ["O", 0.3325, 0.5947, 0.6986], ["O", 0.6225, 0.0121, 0.5099], ["Zr", 0.8909, 0.5273, 0.915], ["O", 0.9466, 0.6734, 0.5403], ["Mg", 0.2625, 0.2557, 0.9433], ["O", 0.6718, 0.8562, 0.7065], ["Zr", 0.3256, 0.7849, 0.9376], ["O", 0.3962, 0.5911, 0.8239], ["O", 0.8671, 0.9578, 0.5674], ["O", 0.533, 0.6662, 0.7506], ["O", 0.3084, 0.0467, 0.7369], ["O", 0.3621, 0.8613, 0.8788], ["O", 0.4276, 0.3571, 0.4839], ["Mg", 0.3887, 0.6128, 0.5438], ["Mg", 0.2892, 0.7231, 0.7357], ["N", 0.2011, 0.6807, 0.9665], ["O", 0.7937, 0.4003, 0.637], ["O", 0.7856, 0.5189, 0.5647], ["O", 0.0178, 0.5767, 0.9507], ["Zr", 0.0353, 0.291, 0.7279], ["Mg", 0.5587, 0.5838, 0.808], ["Mg", 0.3769, 0.8032, 0.6125], ["O", 0.3292, 0.1526, 0.8991], ["O", 0.3734, 0.8524, 0.9949], ["O", 0.1052, 0.1579, 0.9655], ["Zr", 0.5208, 0.1784, 0.9181], ["Mg", 0.3004, 0.7329, 0.8306], ["O", 0.1856, 0.2362, 0.6991], ["O", 0.0833, 0.0113, 0.8833], ["Zr", 0.3957, 0.0128, 0.7894], ["O", 0.9095, 0.3348, 0.9627], ["O", 0.1856, 0.454, 0.6436], ["O", 0.0392, 0.4913, 0.8719], ["N", 0.0345, 0.9931, 0.6409], ["O", 0.1847, 0.3034, 0.5237], ["O", 0.8305, 0.3951, 0.8804], ["Zr", 0.975, 0.3582, 0.8345], ["Zr", 0.3037, 0.104, 0.5847], ["O", 0.5126, 0.7833, 0.939], ["Mg", 0.1277, 0.14, 0.6517], ["O", 0.9444, 0.875, 0.7092], ["O", 0.9688, 0.835, 0.9535], ["O", 0.1905, 0.0132, 0.5492], ["N", 0.2625, 0.429, 0.9323], ["Zr", 0.0498, 0.0962, 0.8282], ["O", 0.132, 0.2077, 0.594], ["O", 0.879, 0.5952, 0.7246], ["Zr", 0.3926, 0.9874, 0.6844], ["O", 0.5762, 0.0226, 0.8976], ["O", 0.7522, 0.1536, 0.5809], ["Zr", 0.8537, 0.7863, 0.5739], ["Mg", 0.289, 0.498, 0.7838], ["O", 0.7146, 0.242, 0.5108], ["Mg", 0.0426, 0.2237, 0.5408], ["O", 0.7339, 0.5793, 0.8042], ["Zr", 0.315, 0.2358, 0.8417], ["N", 0.6417, 0.4231, 0.721], ["O", 0.7767, 0.6052, 0.9521], ["O", 0.8966, 0.4307, 0.4783], ["O", 0.6302, 0.9212, 0.603], ["Mg", 0.2106, 0.611, 0.6561], ["O", 0.8773, 0.6647, 0.8798], ["O", 0.4451, 0.411, 0.6646], ["O", 0.7001, 0.1771, 0.8425], ["O", 0.9221, 0.3365, 0.5578], ["O", 0.8677, 0.3451, 0.7206], ["Zr", 0.6616, 0.3558, 0.8548], ["O", 0.2278, 0.8505, 0.6993], ["O", 0.0666, 0.9806, 0.7807], ["Zr", 0.4118, 0.4875, 0.8765], ["Zr", 0.1074, 0.8355, 0.6522], ["O", 0.2985, 0.4051, 0.8373], ["O", 0.3209, 0.8447, 0.7827], ["O", 0.0634, 0.6802, 0.6791], ["O", 0.6073, 0.1336, 0.9778], ["Zr", 0.901, 0.0286, 0.6779], ["O", 0.9836, 0.1713, 0.6886], ["O", 0.4779, 0.3023, 0.8746], ["O", 0.2278, 0.7373, 0.6183], ["Mg", 0.749, 0.0214, 0.8691], ["O", 0.5652, 0.4053, 0.804], ["Mg", 0.644, 0.5901, 0.5403], ["O", 0.4318, 0.1899, 0.7971], ["Zr", 0.2786, 0.3742, 0.6863], ["O", 0.3155, 0.2777, 0.6243], ["Zr", 0.7861, 0.0661, 0.5274], ["O", 0.0959, 0.5147, 0.5698], ["O", 0.4221, 0.2494, 0.9647], ["O", 0.9493, 0.2131, 0.8714], ["O", 0.5826, 0.5019, 0.8755], ["O", 0.6707, 0.2731, 0.9152], ["O", 0.1612, 0.6908, 0.8656], ["N", 0.7029, 0.7612, 0.5326], ["N", 0.5988, 0.6188, 0.6522], ["O", 0.2142, 0.9385, 0.9442], ["O", 0.3763, 0.3932, 0.7442], ["O", 0.5233, 0.078, 0.6685], ["Mg", 0.0367, 0.9788, 0.576], ["Zr", 0.5098, 0.5513, 0.697], ["Zr", 0.7257, 0.3015, 0.681], ["Zr", 0.0515, 0.6345, 0.8211], ["O", 0.135, 0.2566, 0.8345], ["Zr", 0.2033, 0.3816, 0.584], ["O", 0.9742, 0.4869, 0.7914], ["O", 0.3927, 0.947, 0.5782], ["O", 0.3476, 0.6298, 0.9063], ["Zr", 0.5578, 0.8662, 0.5482], ["Mg", 0.542, 0.2753, 0.5188], ["O", 0.7518, 0.1184, 0.6681], ["Zr", 0.7963, 0.168, 0.7885], ["Mg", 0.0527, 0.5776, 0.7305], ["Zr", 0.586, 0.8261, 0.7642], ["O", 0.085, 0.568, 0.484], ["O", 0.7986, 0.3453, 0.8052], ["Zr", 0.8405, 0.2344, 0.9182], ["O", 0.4816, 0.7274, 0.574], ["O", 0.6168, 0.2737, 0.6305], ["O", 0.9763, 0.2237, 0.7839], ["N", 0.8045, 0.7352, 0.6324], ["Zr", 0.4696, 0.3466, 0.6051], ["N", 0.1722, 0.6382, 0.778], ["O", 0.4455, 0.2026, 0.5647], ["O", 0.841, 0.9381, 0.4802], ["O", 0.9605, 0.106, 0.5104], ["Mg", 0.8947, 0.7229, 0.6866], ["Zr", 0.9054, 0.9153, 0.7735], ["O", 0.6527, 0.1944, 0.7454], ["Mg", 0.6465, 0.0456, 0.7119], ["O", 0.9374, 0.759, 0.8065], ["Zr", 0.545, 0.8599, 0.8774], ["Mg", 0.2951, 0.8909, 0.5304], ["O", 0.4561, 0.8363, 0.6643], ["O", 0.2755, 0.0479, 0.6427]]}, "structure_after_r2scan": {"lattice_angstrom": [[11.782, 0.0, 0.0], [0.0, 11.782, 0.0], [0.0, 0.0, 32.116]], "sites_fractional": [["Ga", 0.9576, 0.0064, 0.4588], ["In", 0.2588, 0.2766, 0.4677], ["Ga", 0.9999, 0.5084, 0.4464], ["In", 0.2125, 0.7003, 0.4604], ["Ga", 0.5038, 0.9711, 0.4616], ["In", 0.7817, 0.294, 0.4564], ["Ga", 0.48, 0.4775, 0.4594], ["In", 0.7517, 0.7711, 0.4698], ["As", 0.1187, 0.3673, 0.411], ["As", 0.3848, 0.1227, 0.4224], ["As", 0.1072, 0.8773, 0.4221], ["As", 0.3769, 0.6194, 0.414], ["As", 0.6174, 0.3833, 0.4123], ["As", 0.8808, 0.1413, 0.4085], ["As", 0.6147, 0.8604, 0.4119], ["As", 0.874, 0.6444, 0.4136], ["Ga", 0.004, 0.2512, 0.3642], ["In", 0.25, 0.9987, 0.3726], ["Ga", 0.0, 0.7572, 0.3689], ["In", 0.249, 0.4979, 0.3658], ["Ga", 0.4993, 0.2462, 0.3705], ["In", 0.7455, 0.9978, 0.3684], ["Ga", 0.4943, 0.7451, 0.3672], ["In", 0.7526, 0.5077, 0.3671], ["As", 0.1151, 0.125, 0.321], ["As", 0.385, 0.375, 0.321], ["As", 0.1151, 0.625, 0.321], ["As", 0.385, 0.875, 0.321], ["As", 0.6151, 0.125, 0.321], ["As", 0.885, 0.375, 0.321], ["As", 0.6151, 0.625, 0.321], ["As", 0.885, 0.875, 0.321], ["Ga", 0.0, 0.0, 0.2751], ["In", 0.25, 0.25, 0.2751], ["Ga", 0.0, 0.5, 0.2751], ["In", 0.25, 0.75, 0.2751], ["Ga", 0.5, 0.0, 0.2751], ["In", 0.75, 0.25, 0.2751], ["Ga", 0.5, 0.5, 0.2751], ["In", 0.75, 0.75, 0.2751], ["As", 0.1151, 0.375, 0.2293], ["As", 0.385, 0.125, 0.2293], ["As", 0.1151, 0.875, 0.2293], ["As", 0.385, 0.625, 0.2293], ["As", 0.6151, 0.375, 0.2293], ["As", 0.885, 0.125, 0.2293], ["As", 0.6151, 0.875, 0.2293], ["As", 0.885, 0.625, 0.2293], ["Ga", 0.0, 0.25, 0.1834], ["In", 0.25, 0.0, 0.1834], ["Ga", 0.0, 0.75, 0.1834], ["In", 0.25, 0.5, 0.1834], ["Ga", 0.5, 0.25, 0.1834], ["In", 0.75, 0.0, 0.1834], ["Ga", 0.5, 0.75, 0.1834], ["In", 0.75, 0.5, 0.1834], ["As", 0.1151, 0.125, 0.1376], ["As", 0.385, 0.375, 0.1376], ["As", 0.1151, 0.625, 0.1376], ["As", 0.385, 0.875, 0.1376], ["As", 0.6151, 0.125, 0.1376], ["As", 0.885, 0.375, 0.1376], ["As", 0.6151, 0.625, 0.1376], ["As", 0.885, 0.875, 0.1376], ["Ga", 0.0005, 0.9976, 0.0918], ["In", 0.2436, 0.2556, 0.0918], ["Ga", 0.0051, 0.4966, 0.0914], ["In", 0.2532, 0.7468, 0.0878], ["Ga", 0.5055, 0.9921, 0.0925], ["In", 0.7528, 0.2486, 0.0914], ["Ga", 0.5009, 0.4988, 0.0914], ["In", 0.7574, 0.7469, 0.0901], ["As", 0.122, 0.3819, 0.0405], ["As", 0.3743, 0.1106, 0.0525], ["As", 0.0951, 0.8624, 0.0456], ["As", 0.4007, 0.6198, 0.041], ["As", 0.6118, 0.3699, 0.044], ["As", 0.8865, 0.1238, 0.0448], ["As", 0.6334, 0.8817, 0.0406], ["As", 0.9066, 0.6297, 0.0442], ["Ga", 0.0022, 0.2489, 0.999], ["In", 0.2461, 0.9784, 0.0066], ["Ga", 0.0332, 0.7068, 0.9827], ["In", 0.263, 0.5054, 0.991], ["Ga", 0.5, 0.2177, 0.0095], ["In", 0.7385, 0.032, 0.9915], ["Ga", 0.4995, 0.7779, 0.9976], ["In", 0.7548, 0.5079, 0.0082], ["O", 0.1058, 0.4106, 0.7225], ["O", 0.5723, 0.7198, 0.8335], ["Zr", 0.6137, 0.7757, 0.6502], ["Mg", 0.1669, 0.911, 0.7481], ["Zr", 0.9109, 0.4796, 0.5405], ["Zr", 0.7502, 0.7115, 0.8322], ["O", 0.3351, 0.4444, 0.5731], ["O", 0.7955, 0.0277, 0.7412], ["O", 0.2458, 0.7121, 0.5254], ["O", 0.7214, 0.828, 0.7865], ["Zr", 0.7256, 0.3064, 0.5818], ["Zr", 0.7741, 0.4623, 0.7551], ["O", 0.0217, 0.7901, 0.5841], ["Mg", 0.0917, 0.6627, 0.5502], ["O", 0.4204, 0.8768, 0.495], ["O", 0.4854, 0.9495, 0.7404], ["Zr", 0.1503, 0.5578, 0.9118], ["O", 0.573, 0.3636, 0.5602], ["O", 0.5039, 0.9174, 0.818], ["Zr", 0.0123, 0.9882, 0.9409], ["Mg", 0.6131, 0.0739, 0.6214], ["O", 0.2335, 0.0484, 0.828], ["N", 0.839, 0.0511, 0.9353], ["Zr", 0.5002, 0.2948, 0.7582], ["Mg", 0.2365, 0.9864, 0.8861], ["Mg", 0.7356, 0.5449, 0.6313], ["O", 0.7114, 0.8361, 0.8826], ["O", 0.5007, 0.5619, 0.5052], ["Mg", 0.8096, 0.7596, 0.9257], ["N", 0.855, 0.0216, 0.8219], ["O", 0.3101, 0.5755, 0.6976], ["O", 0.608, 0.9949, 0.5079], ["Zr", 0.8727, 0.5155, 0.9142], ["O", 0.9164, 0.65, 0.5358], ["Mg", 0.2452, 0.2446, 0.9439], ["O", 0.6499, 0.8405, 0.7063], ["Zr", 0.3086, 0.7741, 0.9374], ["O", 0.3754, 0.5768, 0.824], ["O", 0.8529, 0.941, 0.5631], ["O", 0.507, 0.6506, 0.7501], ["O", 0.2816, 0.0261, 0.736], ["O", 0.3404, 0.8469, 0.8786], ["O", 0.4189, 0.3426, 0.48], ["Mg", 0.3719, 0.5952, 0.5427], ["Mg", 0.2677, 0.7037, 0.7352], ["N", 0.1833, 0.6692, 0.9657], ["O", 0.7719, 0.3781, 0.6391], ["O", 0.7532, 0.5011, 0.5684], ["O", 0.0014, 0.565, 0.9493], ["Zr", 0.0135, 0.2683, 0.7264], ["Mg", 0.538, 0.568, 0.808], ["Mg", 0.3654, 0.7839, 0.6098], ["O", 0.3094, 0.1375, 0.9001], ["O", 0.3609, 0.8487, 0.9931], ["O", 0.0898, 0.1481, 0.965], ["Zr", 0.5008, 0.1637, 0.918], ["Mg", 0.2826, 0.7204, 0.8317], ["O", 0.165, 0.2165, 0.6969], ["O", 0.0604, 0.997, 0.8837], ["Zr", 0.3681, 0.9956, 0.7884], ["O", 0.8957, 0.3265, 0.9629], ["O", 0.1687, 0.437, 0.6409], ["O", 0.0199, 0.4777, 0.871], ["N", 0.0112, 0.9673, 0.6383], ["O", 0.1669, 0.2876, 0.5221], ["O", 0.8097, 0.3828, 0.8808], ["Zr", 0.9546, 0.3431, 0.8342], ["Zr", 0.284, 0.0876, 0.5839], ["O", 0.4949, 0.7706, 0.938], ["Mg", 0.1054, 0.1168, 0.6505], ["O", 0.9212, 0.8576, 0.7106], ["O", 0.9511, 0.8217, 0.9529], ["O", 0.1739, 0.998, 0.5471], ["N", 0.2483, 0.4181, 0.9303], ["Zr", 0.0286, 0.0814, 0.8282], ["O", 0.1121, 0.1901, 0.5928], ["O", 0.8581, 0.5728, 0.7209], ["Zr", 0.3691, 0.9655, 0.684], ["O", 0.5563, 0.0092, 0.8966], ["O", 0.7215, 0.1327, 0.5783], ["Zr", 0.8398, 0.7707, 0.5732], ["Mg", 0.2723, 0.4831, 0.7847], ["O", 0.6979, 0.2202, 0.5055], ["Mg", 0.0233, 0.2091, 0.5403], ["O", 0.7125, 0.5665, 0.8019], ["Zr", 0.2937, 0.2195, 0.8424], ["N", 0.6188, 0.4064, 0.7206], ["O", 0.7617, 0.5968, 0.952], ["O", 0.894, 0.4248, 0.4796], ["O", 0.6121, 0.9039, 0.6025], ["Mg", 0.1935, 0.5934, 0.6536], ["O", 0.8565, 0.6524, 0.8792], ["O", 0.422, 0.3957, 0.6626], ["O", 0.6686, 0.1622, 0.837], ["O", 0.8916, 0.3112, 0.5583], ["O", 0.8422, 0.3194, 0.7218], ["Zr", 0.642, 0.3391, 0.854], ["O", 0.208, 0.8307, 0.6977], ["O", 0.0441, 0.9666, 0.7806], ["Zr", 0.3919, 0.4723, 0.8768], ["Zr", 0.0954, 0.8136, 0.6478], ["O", 0.2805, 0.389, 0.8371], ["O", 0.294, 0.8278, 0.7822], ["O", 0.0447, 0.6632, 0.6759], ["O", 0.5917, 0.1245, 0.9772], ["Zr", 0.88, 0.0051, 0.6771], ["O", 0.9629, 0.1483, 0.687], ["O", 0.4582, 0.2853, 0.8741], ["O", 0.2179, 0.7206, 0.6167], ["Mg", 0.7289, 0.0117, 0.8691], ["O", 0.5434, 0.3903, 0.8037], ["Mg", 0.6187, 0.5957, 0.545], ["O", 0.405, 0.1736, 0.7958], ["Zr", 0.2559, 0.3566, 0.6855], ["O", 0.2957, 0.2557, 0.6224], ["Zr", 0.77, 0.053, 0.5249], ["O", 0.0689, 0.4915, 0.5661], ["O", 0.4057, 0.24, 0.9644], ["O", 0.9248, 0.1994, 0.8708], ["O", 0.5622, 0.4854, 0.8751], ["O", 0.6548, 0.252, 0.9127], ["O", 0.1411, 0.6751, 0.8636], ["N", 0.69, 0.7539, 0.5311], ["N", 0.5797, 0.6036, 0.6527], ["O", 0.1956, 0.9257, 0.9439], ["O", 0.3541, 0.3766, 0.7431], ["O", 0.498, 0.058, 0.6672], ["Mg", 0.0211, 0.959, 0.5734], ["Zr", 0.488, 0.5337, 0.6964], ["Zr", 0.7004, 0.2784, 0.6835], ["Zr", 0.0313, 0.6179, 0.8188], ["O", 0.1141, 0.242, 0.8351], ["Zr", 0.1838, 0.3643, 0.5826], ["O", 0.9514, 0.4703, 0.7903], ["O", 0.3795, 0.9283, 0.576], ["O", 0.3276, 0.6191, 0.9054], ["Zr", 0.542, 0.8565, 0.5471], ["Mg", 0.5251, 0.2532, 0.5168], ["O", 0.7306, 0.0931, 0.6666], ["Zr", 0.7748, 0.1537, 0.787], ["Mg", 0.0317, 0.558, 0.728], ["Zr", 0.5623, 0.8091, 0.7645], ["O", 0.0967, 0.5824, 0.4812], ["O", 0.7778, 0.3313, 0.8052], ["Zr", 0.8247, 0.2245, 0.9195], ["O", 0.4757, 0.707, 0.5717], ["O", 0.5951, 0.2531, 0.631], ["O", 0.9567, 0.2083, 0.7839], ["N", 0.7865, 0.7201, 0.6314], ["Zr", 0.4481, 0.3254, 0.6043], ["N", 0.1496, 0.6173, 0.7754], ["O", 0.4226, 0.1816, 0.5617], ["O", 0.8261, 0.933, 0.474], ["O", 0.9437, 0.0957, 0.5081], ["Mg", 0.8779, 0.7073, 0.6859], ["Zr", 0.8819, 0.9013, 0.7737], ["O", 0.6279, 0.1798, 0.7415], ["Mg", 0.6229, 0.0254, 0.711], ["O", 0.9152, 0.7414, 0.8041], ["Zr", 0.5262, 0.8462, 0.8768], ["Mg", 0.2811, 0.8779, 0.5291], ["O", 0.4379, 0.8184, 0.6623], ["O", 0.2528, 0.0231, 0.6408]]}, "definitions": "The barrier for holes is the channel's valence edge less the insulator's, and that for electrons is the insulator's conduction edge less the channel's. By our own rule, the glass's valence edge passes over one filled level for every 20 anions, which in oxides usually puts it 0.2 to 0.7 eV under the highest, and with nitrogen can put it further. Its conduction edge passes over up to as many empty levels that are spread over fewer than ten atoms.", "run_times": ["r²SCAN and HSE06 on the channel's crystal in our DFT code (8 atoms): 279 s on 16 vCPUs (AMD EPYC).", "melt, quench and vibrations of the glass with PET-MAD, 6 runs (109 atoms): 969 to 1,098 s each on 4 vCPUs (Intel Xeon).", "r²SCAN relaxation of the glass in our DFT code, 6 runs (109 atoms): 241 to 505 s each on 16 vCPUs (AMD EPYC, Intel Xeon).", "levels of the glass in our DFT code, once with HSE06 and twice with dielectric-dependent PBE0, 6 runs (109 atoms): 255 to 467 s each on 16 vCPUs (AMD EPYC, Intel Xeon).", "melt and quench of the insulator on the channel with PET-MAD, 10 runs (251 atoms): 549 to 1,297 s each on 16 vCPUs (AMD EPYC, Intel Xeon).", "r²SCAN relaxation of the stack in our DFT code, 10 runs (251 atoms): 328 to 954 s each on 16 vCPUs (AMD EPYC, Intel Xeon)."]}